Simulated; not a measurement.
{"title": "The residual resistivity of CuAl2 (θ phase) with a long-range order of 0.51", "composition, at.%": {"Cu": 33.3, "Al": 66.7}, "the perfect crystal": "CuAl2 (θ phase), I4/mcm (140)", "series": ["The residual resistivity of CuAl2 (θ phase) as it loses its order", "The residual resistivity of aluminides with a long-range order of about 0.5"], "method": "The Kubo–Greenwood formula, summed by our own script on the levels and velocities of plane-wave PAW DFT in VASP 6.6.1, in r²SCAN, PBEsol and LDA, all on structures that PBEsol relaxed at 400 eV on 2×2×2 k-points. Each method has one self-consistent run on each cell, on 8 other inequivalent k-points, at 400 eV, with a Gaussian smearing of 0.1 eV and the PBE PAW datasets Al and Cu. The runs have no spin, and no moments were tried. A periodic cell conducts perfectly by itself, so each one's conductivity, as a mean over directions, was summed with an added scattering rate η of 0.1 to 0.5 eV (a Lorentzian's half width), and fitted to 1/(ρ + aη) + cη. The result is the cells' mean ρ, and the extrapolation is our own. The atoms are at rest, so it leaves out phonons, as well as grain boundaries, surfaces, spin–orbit coupling and localisation beyond the cell.", "structures found by": "Three supercells of different shapes each had 70 Cu and 140 Al sites. In each, 23 random atoms of each element swapped places. The long-range order is 1 less the shares of each element's sites that hold the other, so that 0 is random. Each cell was shaken and relaxed on the learned potential PET-MAD, and PBEsol then relaxed its atoms and its cell. The disorder is frozen in, and wasn't annealed. We didn't calculate whether the crystal would hold so much, or would hold it in this form, so a real film may instead have other defects, clusters or a second phase.", "our tests": "We compared about 680 of our results with about 3 defects for each 100 sites, in PBEsol, with the dilute limit by another method and program, which they needn't match exactly. In hosts with ample carriers, about 530 defects with no spin gave a median of 0.99 times that limit, with four fifths between 0.78 and 1.22 times, and all between 0.3 and 2.5. Another 70 weak scatterers, whose limit is under 5 µΩ·cm, gave 0.8 to 2.3 times, and 34 that were run with spin 0.2 to 1.9. In semimetals and other hosts with few carriers, 46 gave 0.1 to 3.3 times. That leaves out the cases that we call unresolved and ten whose guests lay in another place, and no larger amount was compared. The functionals share these errors, so their spread is no bound on them.", "lab check": "This method narrowly passed its lab check on crystals. r²SCAN (or PBEsol, for three with moments) was off by a factor of 1.32 on average, where our limit for passing is 1.35, against the measured residual resistivities of 21 crystals with 2 to 26% of vacancies or solutes. It gave 0.6 to 1.3 times the measured value, but 3.5 times for one nitride whose perfect crystal is unstable. It put in the right order all ten pairs that differ only in amount, and whose measured values differ by over 20%. None had interstitials or exchanged atoms, and none was of NiAl, TiN, Ru, Mo, Rh or Ir.", "doubts": ["Some of these results are doubtful; see the notes after them."], "results": {"r²SCAN": {"the residual resistivity, in µΩ·cm": 39.3, "the same from each cell alone, µΩ·cm": [40.0, 43.2, 34.6], "the same from η of 0.2 to 0.6 eV, µΩ·cm": 41.0, "the same for the perfect crystal, which should give zero, µΩ·cm": 0.8, "states at the Fermi level, per eV and atom": 0.3, "the perfect crystal's states there": 0.29, "energy over the perfect crystal, eV per atom": 0.11}, "PBEsol": {"the residual resistivity, in µΩ·cm": 35.1, "the same from each cell alone, µΩ·cm": [35.3, 39.0, 31.1], "the same from η of 0.2 to 0.6 eV, µΩ·cm": 36.6, "the same for the perfect crystal, which should give zero, µΩ·cm": 0.7, "states at the Fermi level, per eV and atom": 0.32, "the perfect crystal's states there": 0.31, "energy over the perfect crystal, eV per atom": 0.112}, "LDA": {"the residual resistivity, in µΩ·cm": 34.1, "the same from each cell alone, µΩ·cm": [34.1, 38.0, 30.2], "the same from η of 0.2 to 0.6 eV, µΩ·cm": 35.5, "the same for the perfect crystal, which should give zero, µΩ·cm": 0.7, "states at the Fermi level, per eV and atom": 0.32, "the perfect crystal's states there": 0.31, "energy over the perfect crystal, eV per atom": 0.117}}, "the methods' range, as % of their mean": 14, "each element's rough share of the states at the Fermi level within the atoms' spheres, in r²SCAN, %": {"Cu": 56, "Al": 44}, "the relaxed cells, in PBEsol": {"density, g/cm³": 4.4, "the perfect crystal's density, g/cm³": 4.49, "swelling over the perfect crystal with as many sites, % by volume (unsure by 0.5 points or more)": 2.1, "the largest principal strain of any cell against the perfect crystal, at equal volumes, % (unsure by up to 2 points)": 3.6, "rms move of the atoms from their sites, Å": 0.62, "shortest and typical distance from an atom of the first element to the nearest of the second, Å": {"Cu–Cu": [2.34, 2.48], "Cu–Al": [2.34, 2.46], "Al–Al": [2.51, 2.68]}}, "the first cell": {"vectors, Å": [[-11.869, -5.904, 4.987], [-6.203, 12.437, -4.871], [-2.689, -9.056, -12.014]], "atoms, Å": [["Al", -15.78, -6.74, -7.1], ["Al", -15.74, -4.91, -9.51], ["Al", -15.24, -2.48, -10.78], ["Al", -13.85, 1.5, -12.12], ["Al", -13.01, -3.89, -9.63], ["Al", -12.94, -1.42, -11.99], ["Al", -4.86, -8.75, -10.16], ["Al", -10.1, -1.02, -12.21], ["Al", -9.54, 1.3, -14.44], ["Al", -11.55, 3.17, -12.42], ["Al", -13.82, -4.82, -7.07], ["Al", -12.65, -9.82, -4.9], ["Al", -12.62, -7.9, -7.07], ["Al", -13.92, -6.62, -4.79], ["Al", -11.08, -1.79, -9.6], ["Al", -9.72, -6.58, -7.09], ["Al", -10.17, -4.56, -9.58], ["Al", -10.94, -3.75, -7.04], ["Al", -6.87, -3.26, -9.79], ["Al", -7.14, -1.93, -12.36], ["Al", -8.24, -0.59, -9.9], ["Al", -8.36, -8.73, -5.73], ["Al", -15.2, 2.48, -8.35], ["Al", -7.89, -4.47, -7.06], ["Al", -12.31, 2.71, -9.49], ["Al", -6.76, -7.09, -7.14], ["Al", -7.55, -6.32, -4.71], ["Al", -5.33, -4.78, -5.95], ["Al", -4.06, -6.75, -7.67], ["Al", -3.66, -4.85, -9.69], ["Al", -5.04, -3.05, -7.86], ["Al", -17.52, 0.79, -8.33], ["Al", -10.72, -7.99, -4.8], ["Al", -15.53, -0.77, -7.08], ["Al", -15.2, 0.42, -10.06], ["Al", -16.86, 2.34, -6.33], ["Al", -12.88, -1.96, -7.02], ["Al", -13.97, -0.94, -4.55], ["Al", -13.17, 0.65, -8.01], ["Al", -11.04, 4.99, -9.96], ["Al", -10.12, -0.78, -6.88], ["Al", -10.39, 0.84, -8.84], ["Al", -11.42, 2.52, -6.79], ["Al", -9.88, 1.56, -11.27], ["Al", -1.95, -4.95, -7.51], ["Al", -7.28, 2.08, -10.48], ["Al", -18.34, -1.57, -7.15], ["Al", -8.45, 4.53, -10.35], ["Al", -11.67, -5.86, -3.54], ["Al", -11.15, -2.0, -4.57], ["Al", -9.34, -6.88, -2.52], ["Al", -9.64, -4.66, -4.69], ["Al", -10.89, -3.72, -2.21], ["Al", -8.29, 1.29, -7.21], ["Al", -7.16, -1.46, -7.33], ["Al", -8.03, -0.58, -4.73], ["Al", -17.05, -2.17, -4.66], ["Al", -4.14, -0.53, -7.51], ["Al", -15.96, -4.84, -4.85], ["Al", -5.13, 2.37, -7.07], ["Al", -5.41, -1.96, -5.0], ["Al", -9.73, 5.55, -7.33], ["Al", -9.12, 7.16, -9.68], ["Al", -5.05, -3.48, -2.21], ["Al", -3.01, -2.74, -6.06], ["Al", -2.76, -2.88, -3.54], ["Al", -13.78, -4.95, -2.2], ["Al", -18.43, 2.57, -4.17], ["Al", -12.39, -8.13, -2.27], ["Al", -7.02, 5.83, -8.38], ["Al", -6.66, 4.62, -6.11], ["Al", -16.62, 4.61, -5.0], ["Al", -15.8, -0.96, -2.07], ["Al", -16.42, 0.42, -4.37], ["Al", -17.18, 1.68, -1.81], ["Al", -14.3, 3.53, -6.06], ["Al", -15.31, 2.7, -3.65], ["Al", -7.68, -4.71, -2.26], ["Al", -12.68, 2.3, -4.23], ["Al", -12.6, 4.9, -7.48], ["Al", -13.81, 5.82, -4.89], ["Al", -2.66, 2.5, -3.32], ["Al", -13.86, 0.94, -2.03], ["Al", -12.88, -1.93, -2.21], ["Al", -13.87, -0.9, 0.26], ["Al", -11.18, 4.48, -4.82], ["Al", -9.76, -0.42, -2.44], ["Al", -9.99, 1.31, -4.71], ["Al", -10.74, 2.42, -1.93], ["Al", -8.01, 7.57, -6.53], ["Al", -7.16, 2.26, -4.83], ["Al", -8.66, 5.66, -4.6], ["Al", -11.06, -5.7, 3.83], ["Al", -11.33, -2.06, 0.1], ["Al", -15.59, 5.05, -2.36], ["Al", -9.65, -4.92, 0.02], ["Al", -11.43, -3.86, 2.01], ["Al", -8.87, -2.52, -0.93], ["Al", -8.83, -2.73, 1.68], ["Al", -7.87, 1.5, -2.19], ["Al", -6.64, -3.74, 0.27], ["Al", -6.89, -1.47, -2.31], ["Al", -4.66, 3.95, -4.54], ["Al", -4.27, -0.88, -2.52], ["Al", -3.72, 0.49, -5.0], ["Al", -5.15, 2.85, -2.07], ["Al", -1.75, -0.12, -2.64], ["Al", -6.5, 10.11, -6.96], ["Al", -14.16, 7.22, -2.51], ["Al", -12.67, 2.39, 0.17], ["Al", -12.75, 4.4, -2.31], ["Al", -4.83, -1.66, 0.15], ["Al", -9.95, 5.6, -2.13], ["Al", -10.1, 8.02, -4.63], ["Al", -12.76, -9.93, -8.98], ["Al", -9.52, 0.19, 0.37], ["Al", -13.89, -6.83, -9.36], ["Al", -12.03, -6.08, -11.16], ["Al", -8.15, 7.74, -2.75], ["Al", -9.33, -6.17, -11.8], ["Al", -9.5, -3.46, -13.35], ["Al", -16.61, 4.45, 0.24], ["Al", -15.68, 0.97, 0.24], ["Al", -7.91, -0.85, -14.81], ["Al", -10.73, -7.93, -9.47], ["Al", -15.98, -0.15, -12.65], ["Al", -9.25, -10.59, -9.5], ["Al", -10.61, -9.86, -7.08], ["Al", -8.03, -8.32, -10.68], ["Al", -3.32, 0.88, -0.69], ["Al", -8.11, -6.11, -9.28], ["Al", -5.9, -6.17, -10.72], ["Al", -16.84, -8.05, -9.5], ["Al", -3.54, -7.02, -11.97], ["Al", -12.79, -1.74, 2.81], ["Al", -4.91, -3.69, -11.92], ["Al", -8.86, 3.47, -12.99], ["Al", -18.43, -3.67, -9.19], ["Al", -17.91, -1.98, -11.41], ["Al", -13.56, -12.73, -4.82], ["Cu", -17.71, -5.9, -8.39], ["Cu", -6.08, -0.01, -11.0], ["Cu", -16.88, -1.46, -9.15], ["Cu", -17.0, -3.73, -7.03], ["Cu", -14.96, -2.93, -8.31], ["Cu", -13.5, -1.34, -9.43], ["Cu", -11.71, 0.6, -13.07], ["Cu", -12.12, 0.41, -10.54], ["Cu", -14.68, -8.72, -5.85], ["Cu", -14.53, -8.65, -3.46], ["Cu", -11.86, -5.83, -8.39], ["Cu", -11.75, -5.85, -5.9], ["Cu", -9.05, -2.8, -10.91], ["Cu", -9.04, -2.61, -8.4], ["Cu", -8.05, 0.53, -12.53], ["Cu", -5.89, -5.22, -8.46], ["Cu", -4.67, -1.55, -9.75], ["Cu", -18.57, 0.54, -5.75], ["Cu", -14.9, -2.86, -5.85], ["Cu", -14.92, -2.96, -3.36], ["Cu", -14.55, 1.15, -5.84], ["Cu", -12.98, -3.96, -4.63], ["Cu", -12.1, 0.27, -5.81], ["Cu", -9.77, 3.23, -8.6], ["Cu", -11.57, -5.94, -1.18], ["Cu", -8.95, -2.61, -5.87], ["Cu", -8.91, -2.58, -3.37], ["Cu", -7.1, -3.79, -4.56], ["Cu", -6.29, 0.6, -8.59], ["Cu", -6.06, 0.33, -6.06], ["Cu", -5.38, -5.49, -3.61], ["Cu", -11.74, 6.75, -6.01], ["Cu", -13.06, -7.42, 0.16], ["Cu", -14.72, -3.03, -0.83], ["Cu", -13.15, -4.78, 0.25], ["Cu", -11.94, 0.12, -3.38], ["Cu", -11.72, 0.25, -0.96], ["Cu", -9.06, 3.45, -6.12], ["Cu", -9.16, 3.4, -3.62], ["Cu", -7.26, 3.34, -8.24], ["Cu", -11.34, -6.21, 1.42], ["Cu", -7.29, -1.04, 0.23], ["Cu", -5.95, 0.47, -3.61], ["Cu", -5.79, 0.56, -1.07], ["Cu", -2.81, -2.58, -1.15], ["Cu", -8.99, 9.98, -3.55], ["Cu", -6.92, 9.02, -4.65], ["Cu", -1.3, -0.85, -0.19], ["Cu", -14.92, 2.99, -1.21], ["Cu", -17.54, -5.95, -10.77], ["Cu", -13.84, 4.96, -0.09], ["Cu", -11.86, 6.58, -3.55], ["Cu", -12.14, 6.63, -1.15], ["Cu", -11.12, 8.8, -2.29], ["Cu", -11.89, 0.13, 1.42], ["Cu", -14.78, -8.76, -8.19], ["Cu", -13.82, -4.55, -12.11], ["Cu", -8.5, 3.71, -1.33], ["Cu", -6.79, 4.29, -3.43], ["Cu", -11.44, -3.52, -11.65], ["Cu", -6.3, 6.57, -4.49], ["Cu", -4.66, 5.63, -2.59], ["Cu", -12.43, -12.5, -8.14], ["Cu", -11.45, -11.93, -5.94], ["Cu", -8.57, -8.55, -8.21], ["Cu", -7.39, -4.4, -12.11], ["Cu", -6.84, -10.03, -9.37], ["Cu", -2.89, 3.28, -1.08], ["Cu", -8.47, 3.35, -15.51], ["Cu", -13.91, -10.9, -6.83]]}, "notes_on_the_results": {"doubts": ["In the relaxation up to 32% of a cell's atoms on sites moved by over 0.6 Å, so the lattice has partly rebuilt itself, and the name says only how it began.", "A cell changed its shape by 4%, which a film's surroundings might not allow."]}, "run_times": ["relaxations with the learned potential PET-MAD, and not DFT, 4 runs (210 atoms): 43 to 1,223 s each on 4 vCPUs (AMD EPYC, Intel Xeon).", "PBEsol relaxation, in VASP, 4 runs (210 atoms): 405 to 3,968 s each on 32 vCPUs (AMD EPYC, Intel Xeon).", "r²SCAN single point with optical matrix elements, in VASP, 6 runs (210 atoms): 1,344 to 2,973 s each on 32 vCPUs (AMD EPYC, Intel Xeon).", "PBEsol single point with optical matrix elements, in VASP, 6 runs (210 atoms): 1,406 to 2,188 s each on 32 vCPUs (AMD EPYC, Intel Xeon).", "LDA single point with optical matrix elements, in VASP, 6 runs (210 atoms): 1,351 to 1,907 s each on 32 vCPUs (AMD EPYC)."]}